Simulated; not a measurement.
{"formula": "Rb3TlNp2Te6", "space_group": "C2/m", "property": "relaxed structure and formation energy", "method": {"name": "r²SCAN+rVV10", "program": "dft", "known_error": "On compounds of Pa to Cm in our tests, with or without rVV10, it missed over 50 measured formation enthalpies by 0.07 to 0.08 eV per atom and 147 volumes by 2.2% on average."}, "notes": ["A learned potential took the relaxation's first steps, and DFT finished it. No distortion of lower symmetry was looked for, except any that an order of spins or orbitals brings, so the crystal may be unstable against one.", "The values with spin–orbit coupling rest on a further run, with no atom moved and the spins started along c. All the others leave it out. With Pa to Cm we haven't tested the coupling's effect on the formation energy against measurement, and it can differ much between functionals and between programs.", "The hull is built from a list of measured and predicted phases of these elements, in the same method. Most of those were relaxed by a learned potential and then loosely by DFT, which in a few left the potential's cell as it was.", "In our tests the cohesive energies of Th to Cm missed by up to 1 eV per atom.", "Without spin–orbit coupling, which lowers free atoms of Tl, Pb, Bi and Po, the cohesive energy is too high.", "The states at the Fermi level are averaged over about 0.1 eV.", "A label such as Rb1 counts that element's sites, in the structure's order.", "The formation energy is relative to bcc Rb, hcp Tl, α-Np and trigonal Te.", "Our list of phases has no other structure of this formula, so none was compared.", "A partly filled 5f shell has several states in r²SCAN, and a calculation can end in one that is up to 0.1 eV per atom above the lowest, with another gap and another ranking of the magnetic orders. In our tests, r²SCAN's volumes for metals with moments on uranium, plutonium or americium ran from 6% too small to 15% too large.", "The moments on neptunium are the spins alone, without the orbital moment, which opposes the spin and is usually as large or larger. The real moments on neptunium, and their order, may be quite different, and in many such metals they vanish.", "Neptunium has no stable isotope, so this crystal is radioactive.", "DFT can miss strong correlation in the 5f bands of neptunium, so the real states at the Fermi level may be quite different.", "Its two gaps alone don't show whether spin–orbit coupling has inverted the bands.", "r²SCAN+rVV10 can give a metal moments that are too large, or that the real one lacks, and can choose the wrong order."], "caution": "Some of these results are doubtful; see the notes after them.", "values": {"formation_energy_eV_per_atom": -1.141, "energy_above_hull_meV_per_atom": 39, "cohesive_energy_eV_per_atom": 3.62, "band_gap_eV": 0.0, "states_at_fermi_level_per_eV_per_atom": 0.26, "unenhanced_sommerfeld_coefficient_mJ_per_K2_per_mol_of_atoms": 0.61, "density_g_per_cm3": 6.07, "volume_Å3_per_atom": 38.79, "magnetic_order": "ferromagnetic", "kind_of_order_is_decided_in_this_method": false, "net_moment_μB_per_formula_unit": 6.12, "formation_energy_with_spin_orbit_eV_per_atom": -1.117, "band_gap_with_spin_orbit_eV": 0.19, "dimensions_of_bonding": 3, "is_polar": false, "nearest_neighbours_Å": {"Np–Te": 3.1, "Tl–Te": 3.32, "Rb–Te": 3.52}, "neighbours": {"Rb1": "6 Te (2 at 3.52 and 4 at 3.71 Å) [RbTe₆ octahedron, angles 76 to 104°]", "Rb2": "6 Te (2 at 3.58, 2 at 3.65 and 2 at 3.72 Å) [RbTe₆ octahedron, angles 75 to 108°]", "Tl": "6 Te (2 at 3.32 and 4 at 3.35 Å) [TlTe₆ octahedron, angles 84 to 96°]", "Np": "6 Te at 3.10 Å [NpTe₆ octahedron, angles 83 to 94°]", "Te1": "2 Np at 3.10 Å, 1 Tl at 3.32 Å and 3 Rb (1 at 3.52 and 2 at 3.65 Å)", "Te2": "2 Np at 3.10 Å, 1 Tl at 3.35 Å and 3 Rb (1 at 3.58, 1 at 3.71 and 1 at 3.72 Å)"}, "lowest_mixture_of_other_formulas": [{"formula": "RbNpTe2", "space_group": "R-3m", "share_of_atoms": 0.667, "formation_energy_eV_per_atom": -1.432, "structure_is_from": "Alexandria"}, {"formula": "Rb2Te3", "space_group": "Pnma", "share_of_atoms": 0.167, "formation_energy_eV_per_atom": -0.872, "structure_is_from": "the Materials Project"}, {"formula": "Tl5Te3", "space_group": "I4/mcm", "share_of_atoms": 0.133, "formation_energy_eV_per_atom": -0.338, "structure_is_from": "the Materials Project"}, {"formula": "Rb2Te2", "space_group": "Pbam", "share_of_atoms": 0.033, "formation_energy_eV_per_atom": -1.033, "structure_is_from": "the Materials Project"}], "energy_above_that_mixture_meV_per_atom": 39}, "structure": {"cell": {"a": 8.014, "b": 13.83, "c": 8.806, "beta": 107.46}, "sites": [["Rb", "2a", 0, 0, 0], ["Rb", "4g", 0, 0.3442, 0], ["Tl", "2d", 0, 0.5, 0.5], ["Np", "4h", 0, 0.168, 0.5], ["Te", "4i", 0.21, 0, 0.7011], ["Te", "8j", 0.2513, 0.1791, 0.2931]], "relaxed_in": "r²SCAN+rVV10", "before_relaxation": {"source": "a calculated one from the Alexandria database", "space_group": "C2/m", "cell": {"a": 8.143, "b": 14.079, "c": 8.825, "beta": 107.94}, "sites": [["Rb", "2a", 0, 0, 0], ["Rb", "4g", 0, 0.3449, 0], ["Tl", "2d", 0, 0.5, 0.5], ["Np", "4h", 0, 0.1678, 0.5], ["Te", "4i", 0.2018, 0, 0.6963], ["Te", "8j", 0.2494, 0.1827, 0.2991]]}}, "notes_on_the_results": {"notes": ["Another state ties with parallel spins, which are shown by convention.", "Through its 6 Te, Tl shares edges with 6 Np. Through its 6 Te, Np shares edges with 3 Tl and 3 Np. That count leaves out Rb.", "The magnetic order is undecided, since the lowest states are too close to rank with confidence."]}, "run_times": {"relaxation_and_ground_state": ["The learned potential PET-OMat, first guess at the structure, which DFT may not use (12 atoms): 9 s on 4 vCPUs (Intel Xeon).", "r²SCAN+rVV10 single point (12 atoms, 3×3×3 k-mesh, spin-polarised): 2.3 min on 4 vCPUs (Intel Xeon).", "r²SCAN+rVV10 single point, 17 runs (spin-polarised): from 22 s (12 atoms, 90 k-points, light settings) to 6.7 min (24 atoms, 50 k-points) on 16 vCPUs, summing to 36 min.", "r²SCAN+rVV10 relaxation, 6 runs (spin-polarised): from 2.4 min (12 atoms, 192 k-points, 2 steps) to 9.3 min (24 atoms, 96 k-points, 5 steps) on 16 vCPUs, summing to 34 min.", "r²SCAN+rVV10 relaxation, 2 runs (24 atoms, spin-polarised): 6.8 min (32 k-points, 7 steps) and 9.5 min (50 k-points, 5 steps) on 32 vCPUs (AMD EPYC).", "r²SCAN+rVV10 single point with band energies, 2 runs (12 atoms, 192 k-points, spin-polarised): 1.9 min (bands at 164 k-points) and 4.0 min (bands at 55 k-points) on 16 vCPUs.", "r²SCAN+rVV10 single point with density of states (12 atoms, 45 k-points, 360-point k-mesh for the density of states, spin-polarised): 61 s on 16 vCPUs (Intel Xeon).", "r²SCAN+rVV10+SOC single point with density of states (12 atoms, 45 k-points, 360-point k-mesh for the density of states): 12 min on 32 vCPUs (AMD EPYC).", "r²SCAN+rVV10+SOC single point with band energies, 2 runs (12 atoms, 45 k-points): 8.7 min (bands at 18 k-points) and 18 min (with a search for the band edges over many further k-points) on 32 vCPUs.", "Together these used 50 vCPU-hours."]}}